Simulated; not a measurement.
{"formula": "Tl2TeO3", "space_group": "Pban", "property": "relaxed structure and formation energy", "method": {"name": "r²SCAN+rVV10", "program": "our DFT code", "known_error": "On layered crystals in our tests, it missed measured formation enthalpies by 0.08 eV per atom and volumes by 1.9% on average. Its competing phases and elements may have used any of our builds. Put on one zero, their energies agreed within 0.13 meV per atom in nine of ten, but about one magnetic run in fifty ended in another state."}, "notes": ["The values with spin–orbit coupling rest on a further run, with no atom moved. All the others leave it out. In our tests on six compounds, our DFT code and VASP differed by 0.01 eV per atom on average in the coupling's effect on the formation energy.", "The hull is built from a list of measured and predicted phases of these elements, in the same method. Most of those were relaxed by a learned potential and then loosely by DFT, which in a few left the potential's cell as it was.", "Without spin–orbit coupling, which lowers free atoms of Tl, Pb, Bi and Po, the cohesive energy is too high.", "A label such as Tl1 counts that element's sites, in the structure's order.", "The formation energy is relative to hcp Tl, trigonal Te and O₂ molecules.", "Our list of phases has no other structure of this formula, so none was compared.", "The gap in r²SCAN+rVV10 is typically 20 to 30% too narrow, by our tests."], "structure": {"origin_choice": 2, "cell": {"a": 10.94, "b": 16.508, "c": 5.194}, "sites": [["Tl", "8m", 0.1227, 0.167, 0.2473], ["Tl", "8m", 0.1352, 0.0052, 0.7619], ["Te", "8m", 0.1149, 0.6645, 0.7595], ["O", "8m", 0.0522, 0.1893, 0.7198], ["O", "8m", 0.1035, 0.5535, 0.6847], ["O", "8m", 0.1107, 0.656, 0.1216]], "relaxed_in": "r²SCAN+rVV10", "before_relaxation": {"source": "a measured one from the Crystallography Open Database", "space_group": "Pban", "origin_choice": 2, "cell": {"a": 11.078, "b": 16.6, "c": 5.238}, "sites": [["Tl", "8m", 0.1205, 0.168, 0.2474], ["Tl", "8m", 0.1355, 0.0046, 0.7586], ["Te", "8m", 0.114, 0.6636, 0.7629], ["O", "8m", 0.0503, 0.1886, 0.724], ["O", "8m", 0.1048, 0.5538, 0.6866], ["O", "8m", 0.1113, 0.6555, 0.1192]]}}, "values": {"formation_energy_eV_per_atom": -1.019, "energy_above_hull_meV_per_atom": 0, "cohesive_energy_eV_per_atom": 3.65, "band_gap_eV": 1.94, "gap_is_direct": true, "least_direct_gap_eV": 1.94, "density_g_per_cm3": 8.27, "volume_Å3_per_atom": 19.54, "magnetic_order": "none", "formation_energy_with_spin_orbit_eV_per_atom": -0.959, "band_gap_with_spin_orbit_eV": 1.85, "least_direct_gap_with_spin_orbit_eV": 1.85, "dimensions_of_bonding": 2, "is_polar": false, "nearest_neighbours_Å": {"Te–O": 1.88, "Tl–O": 2.5}, "neighbours": {"Tl1": "4 O at 2.50 to 2.87 Å [TlO₄, all to one side, with angles of 61 to 144°]", "Tl2": "5 O at 2.54 to 3.05 Å [1 more O at 3.18 Å]", "Te": "3 O (1 at 1.88 and 2 at 1.89 Å) [TeO₃ trigonal pyramid]", "O1": "1 Te at 1.89 Å and 3 Tl (1 at 2.50, 1 at 2.60 and 1 at 2.87 Å)", "O2": "1 Te at 1.88 Å and 4 Tl at 2.54 to 3.05 Å", "O3": "1 Te at 1.89 Å and 2 Tl at 2.64 and 2.74 Å"}, "shortest_distances_of_other_pairs_Å": {"Tl–Tl": 3.52}, "lowest_mixture_of_other_formulas": [{"formula": "Tl2Te2O5", "space_group": "P2_1/c", "share_of_atoms": 0.562, "formation_energy_eV_per_atom": -1.075, "structure_is_from": "the Materials Project"}, {"formula": "Tl6TeO6", "space_group": "R-3", "share_of_atoms": 0.406, "formation_energy_eV_per_atom": -0.957, "structure_is_by_analogy": true}, {"formula": "Tl2Te", "space_group": "C2/c", "share_of_atoms": 0.031, "formation_energy_eV_per_atom": -0.342, "structure_is_from": "the Materials Project"}], "energy_above_that_mixture_meV_per_atom": -15}, "measured": ["Measured at an unlisted temperature: a = 11.078 Å, b = 16.600 Å and c = 5.238 Å (Frit et al., Zeitschrift für Kristallographie - New Crystal Structures 214, 439, 1999; COD 8101625). The relaxed volume is 2.6% smaller. In the measured cell, the relaxed fractional coordinates put every atom within 0.04 Å of its measured place.", "Measured: volume 20.07 Å³/atom (diffraction)."], "notes_on_the_results": {"notes": ["DFT reaches this structure both by itself and after a learned potential has taken the relaxation's first steps. No distortion of lower symmetry was looked for, except any that an order of spins or orbitals brings, so the crystal may be unstable against one.", "Through its 4 O, Tl1 shares edges with 2 Tl and 1 Te, and corners with 3 Tl (Tl–O–Tl 96 to 144°) and 2 Te. Through its 5 O, Tl2 shares edges with 4 Tl and 1 Te, and corners with 5 Tl (Tl–O–Tl 96 to 141°) and 3 Te. Through its 3 O, Te shares edges with 2 Tl, and corners with 5 Tl.", "The strongest bonds, judged by their lengths, form layers, and the shortest contact between those is Tl–O at 3.04 Å.", "The relaxed crystal is itself among the listed phases, one from the Materials Project, and the Materials Project or the COD lists a sample in its space group.", "No moments survive from a start with parallel spins.", "The band gap is direct, at the zone-boundary point k = (0, 0, 0.5). Here k is in the reciprocal axes of the conventional cell."]}, "run_times": {"relaxation_and_ground_state": ["The learned potential PET-MAD, first guess at the structure, which DFT may not use (48 atoms): 14 s on 4 vCPUs (AMD EPYC).", "Our DFT code, r²SCAN+rVV10 single point, 2 runs (48 atoms, 12 k-points, spin-polarised): 12 to 21 s each on 16 vCPUs (AMD EPYC).", "Our DFT code, r²SCAN+rVV10 single point (48 atoms, 6 k-points): 24 s on 4 vCPUs (Intel Xeon).", "Our DFT code, r²SCAN+rVV10 relaxation, 5 runs (48 atoms): from 17 s (6 k-points, 5 steps) to 46 s (12 k-points, 11 steps) on 16 vCPUs (Intel Xeon), summing to 2.2 min.", "Our DFT code, r²SCAN+rVV10 single point with band energies, 2 runs (48 atoms, 12 k-points): 20 s (bands at 13 k-points) and 32 s (bands at 39 k-points) on 16 vCPUs (Intel Xeon).", "Our DFT code, r²SCAN+rVV10+SOC single point with band energies (48 atoms, 6 k-points, bands at 12 k-points): 79 s on 16 vCPUs (Intel Xeon).", "Together these used 81 vCPU-minutes."]}}